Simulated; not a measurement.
{"formula": "U2PtC2", "space_group": "I4/mmm", "property": "surface energy and work function", "of": {"face": "(1 0 1)", "termination": "U, with C at 0.63 Å beneath it as cut"}, "method": {"name": "r²SCAN on a slab", "program": "dft", "known_error": "In our r²SCAN tests on four faces of Fe and Ni, work functions were 0.25 to 1.0 eV too low, and Fe's mean surface energy matched measurement; other magnets' are untested."}, "notes": ["The slab was started in the crystal's magnetic order, and no other was tried at the face.", "Its f electrons can settle in other orbitals than the crystal's, which isn't checked directly. In our tests that moved a metal's surface energy by about 0.1 J/m², and made an oxide's far too high.", "The surface stress is rough: in our test on one face of a metal, it went from 0.8 to 1.9 N/m with the mesh and the thickness.", "The moments are sizes, for each element's outermost atoms, however deep those lie. Each is within a sphere whose radius is about 0.4 of its atom's shortest bond, so a change in that bond at the face changes the value by that alone.", "The cut breaks 21.5 U–U (3.55 to 3.76 Å), 17.2 U–C (2.52 Å) and 17.2 U–Pt (3.14 Å) bonds per nm², for the two new faces together.", "The slab is bare and stoichiometric. A learned potential (PET-OMat) chose its cut and starting positions, from which r²SCAN relaxed it. A reconstruction may have been missed, and no other thickness was tried.", "The values leave out spin–orbit coupling.", "The remaining notes are on the crystal's structure and ground state.", "A partly filled 5f shell has several states in r²SCAN, and a calculation can end in one that is up to 0.1 eV per atom above the lowest, with another gap and another ranking of the magnetic orders. In our tests, r²SCAN's volumes for metals with moments on uranium ran from 4% too small to 7% too large. In our tests against measurement, r²SCAN bound uranium's carbides too weakly, by 0.05 to 0.3 eV per atom, and most where they have least carbon.", "DFT can miss strong correlation in the 5f bands of uranium, so the real states at the Fermi level may be quite different.", "r²SCAN can give a metal moments that are too large, or that the real one lacks, and can choose the wrong order."], "caution": "Some of these results are doubtful; see the notes after them.", "structure": {"cell": {"a": 3.55, "c": 12.592}, "sites": [["U", "4e", 0, 0, 0.3508], ["Pt", "2a", 0, 0, 0], ["C", "4e", 0, 0, 0.1674]], "relaxed_in": "r²SCAN", "starting_structure": "a calculated one from the Materials Project", "slab": {"atoms": 20, "thickness_A": 13.7, "surface_cell": {"a": 3.55, "b": 6.78, "gamma": 105.2}}}, "values": {"surface_energy_J_per_m2": 1.9, "work_function_eV": 2.28, "tensile_surface_stress_averaged_over_directions_N_per_m": 0.5, "outer_atoms_move_out_from_slab_middle_A": {"U": -0.13}, "moment_within_spheres_of_topmost_atoms_μB": {"U": 1.85}, "their_moment_within_spheres_in_the_crystal_μB": {"U": 1.32}}, "ground_state": {"method": "r²SCAN", "program": "dft", "energy_above_hull_meV_per_atom": 0, "magnetic_order": "ferromagnetic"}, "notes_on_the_results": {"notes": ["Those differ slightly, which adds to the error of any difference between the runs, and can by itself fail a check.", "The remaining notes are on the crystal's structure and ground state.", "The ground state's moments on uranium are the spins alone, without the orbital moments that spin–orbit coupling brings. The real moments on uranium, and their order, may be quite different, and in many such metals they vanish.", "Spin–orbit coupling takes the ground state's density of states at the Fermi level from 0.63 to 0.87 per eV per atom. So large a change may come from a sharp peak, and is then unreliable."]}, "run_times": {"this_property": ["The learned potential PET-OMat, first guess at the structure, which DFT may not use (5 atoms): 10 s on 4 vCPUs (AMD EPYC).", "The learned potential PET-OMat, screening and relaxations of candidate slabs, 3 runs (at most 96 atoms): from 26 s (1 face) to 2.0 min (13 faces) on 16 vCPUs (AMD EPYC), summing to 3.1 min.", "r²SCAN relaxation in a fixed cell, 3 runs (spin-polarised, cell with vacuum): from 63 s (20 atoms, 66 k-points, 6 steps) to 2.4 min (20 atoms, 66 k-points, 5 steps) on 16 vCPUs (AMD EPYC), summing to 5.2 min.", "r²SCAN single point, 7 runs (spin-polarised): from 23 s (10 atoms, 256 k-points, cell with vacuum) to 3.2 min (20 atoms, 128 k-points, cell with vacuum) on 16 vCPUs (AMD EPYC), summing to 8.7 min.", "r²SCAN single point (5 atoms, 2,432 k-points, spin-polarised): 2.9 min on 4 vCPUs (AMD EPYC).", "r²SCAN relaxation in a fixed cell (10 atoms, 121 k-points, spin-polarised, cell with vacuum, 6 steps): 2.2 min on 16 vCPUs (AMD EPYC).", "Together these used 5.3 vCPU-hours.", "These runs were for 4 cuts of its faces together."]}}